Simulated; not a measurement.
{"formula": "UHBr2", "space_group": "P6_3/mmc", "property": "band gap", "method": {"name": "HSE06, without phonons or spin–orbit coupling", "program": "dft", "known_error": "We have no test on such magnets, and in our tests on four magnetic dioxides of actinides HSE06 missed the measured gap by 0.3 eV on average."}, "notes": ["Whether the gap is direct is judged in the zone of the magnetic cell, which is 4 times as large as the crystal's primitive cell and folds its bands.", "Spin–orbit coupling, which is left out, splits a partly filled f shell, and may change this gap markedly.", "The remaining notes are on the crystal's structure and ground state.", "A partly filled 5f shell has several states in r²SCAN, and a calculation can end in one that is up to 0.1 eV per atom above the lowest, with another gap and another ranking of the magnetic orders.", "The ground state's moments on uranium are the spins alone, without the orbital moments that spin–orbit coupling brings. The real moments on uranium, and their order, may be quite different, or they may vanish.", "r²SCAN puts the filled 5f levels of uranium too high and the empty ones too low, so the real gap may be much wider than r²SCAN's, as it was by 1.5 to 2 eV in our tests of three dioxides.", "r²SCAN+rVV10 can choose the wrong magnetic order, or give one to a crystal that really has none."], "caution": "Some of these results are doubtful; see the notes after them.", "values": {"band_gap_eV": 2.18, "gap_type": "indirect", "least_direct_gap_eV": 2.22, "band_gap_with_spin_orbit_eV": null}, "structure": {"cell": {"a": 3.97, "c": 14.036}, "sites": [["U", "2b", 0, 0, 0.25], ["H", "2c", "1/3", "2/3", 0.25], ["Br", "4f", "1/3", "2/3", 0.6102]], "relaxed_in": "r²SCAN+rVV10", "starting_structure": "a calculated one, made by putting other elements into a structure from the Materials Project or the Crystallography Open Database and relaxing it with the learned potential PET-OMat"}, "ground_state": {"method": "r²SCAN+rVV10", "program": "dft", "energy_above_hull_meV_per_atom": 0, "band_gap_eV": 1.03, "band_gap_with_spin_orbit_eV": 0.8, "magnetic_order": "antiferromagnetic"}, "notes_on_the_results": {"notes": ["HSE06's state is the lower of two that were found with the d or f orbitals filled differently, by 8 meV per atom.", "HSE06 with spin–orbit coupling isn't set up here for magnets. The change that the coupling makes in r²SCAN+rVV10 would leave a gap of 1.96 eV, but what it does to this partly filled shell there needn't hold in HSE06."]}, "run_times": {"this_property": ["HSE06 single point with band energies, 2 runs (32 atoms, 12 k-points, bands at 7 k-points, spin-polarised): 11 to 15 min each on 32 vCPUs (Intel Xeon).", "PBEsol+U single point, 2 runs (32 atoms, 4 k-points, spin-polarised): 20 to 60 s each on 4 vCPUs (AMD EPYC).", "PBEsol+U single point (32 atoms, 4 k-points, spin-polarised): 72 s on 16 vCPUs (AMD EPYC).", "PBEsol+U search for the lowest filling of the orbitals (32 atoms, 4 k-points, spin-polarised, light settings): 2.0 min on 4 vCPUs (AMD EPYC).", "Together these used 15 vCPU-hours."]}}